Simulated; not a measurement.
{"formula": "Ti9Ta4Al11", "space_group": "Cmmm", "property": "electric field gradients and quadrupole couplings", "method": {"name": "r²SCAN", "program": "dft", "known_error": "In our tests on 74 crystals, none a known magnet or with a U, 83 quadrupole couplings lay typically 10% from the measured ones, but small ones can be far off, and in four salts with nearly degenerate d orbitals Fe's Mössbauer splittings were mostly 1.6 to 3 times too large."}, "notes": ["The gradients are for atoms at rest. Vzz is the tensor's principal value of largest size. A coupling is the size of eQVzz/h, for the isotope's tabulated quadrupole moment Q (Stone, IAEA, INDC(NDS)-0833, 2021). A site's number counts its element's sites in the structure's order.", "Spin–orbit coupling is left out, which can move the gradients at and beside Ta. In our tests it moved some heavy elements' by next to nothing, and Bi's in Bi₂Se₃ by over half.", "The gradients are those of the magnetic state, whose order, uneven filling of the orbitals or slight distortion can give a site a gradient or an asymmetry that the structure's symmetry forbids. Where it makes a site's atoms differ, the largest is given. An NQR line leaves out the hyperfine field of that order, which would split it.", "The remaining notes are on the crystal's structure and ground state.", "r²SCAN can give a metal moments that are too large, or that the real one lacks, and can choose the wrong order."], "caution": "Some of these results are doubtful; see the notes after them.", "structure": {"cell": {"a": 16.898, "b": 16.743, "c": 2.79}, "sites": [["Ti", "2a", 0, 0, 0], ["Ti", "8p", 0.1193, 0.4151, 0], ["Ti", "8p", 0.1239, 0.2477, 0], ["Ta", "8p", 0.1365, 0.0846, 0], ["Al", "2c", 0.5, 0, 0.5], ["Al", "4h", 0.2588, 0, 0.5], ["Al", "4j", 0, 0.1516, 0.5], ["Al", "4j", 0, 0.3287, 0.5], ["Al", "8q", 0.2449, 0.3322, 0.5]], "relaxed_in": "r²SCAN", "starting_structure": "a calculated one from the Alexandria database"}, "values": {"sites": {"Ti1": {"Vzz_1e21_V_per_m2": 3.86, "asymmetry": 0.22, "isotope": "49Ti", "quadrupole_coupling_size_MHz": 23.0, "highest_NQR_line_MHz": 4.92}, "Ti2": {"Vzz_1e21_V_per_m2": 2.44, "asymmetry": 0.14, "isotope": "49Ti", "quadrupole_coupling_size_MHz": 14.6, "highest_NQR_line_MHz": 3.12}, "Ti3": {"Vzz_1e21_V_per_m2": -2.35, "asymmetry": 0.53, "isotope": "49Ti", "quadrupole_coupling_size_MHz": 14.0, "highest_NQR_line_MHz": 2.92}, "Ta": {"Vzz_1e21_V_per_m2": 7.23, "asymmetry": 0.65, "isotope": "181Ta", "quadrupole_coupling_size_MHz": 554, "highest_NQR_line_MHz": 113}, "Al1": {"Vzz_1e21_V_per_m2": -2.46, "asymmetry": 0.16, "Vzz_axis": "along a", "isotope": "27Al", "quadrupole_coupling_size_MHz": 8.72, "highest_NQR_line_MHz": 2.6}, "Al2": {"Vzz_1e21_V_per_m2": -2.6, "asymmetry": 0.02, "Vzz_axis": "along a", "isotope": "27Al", "quadrupole_coupling_size_MHz": 9.2, "highest_NQR_line_MHz": 2.76}, "Al3": {"Vzz_1e21_V_per_m2": -1.56, "asymmetry": 0.45, "Vzz_axis": "along a", "isotope": "27Al", "quadrupole_coupling_size_MHz": 5.53, "highest_NQR_line_MHz": 1.6}, "Al4": {"Vzz_1e21_V_per_m2": -2.61, "asymmetry": 0.26, "Vzz_axis": "along a", "isotope": "27Al", "quadrupole_coupling_size_MHz": 9.26, "highest_NQR_line_MHz": 2.74}, "Al5": {"Vzz_1e21_V_per_m2": -2.73, "asymmetry": 0.03, "Vzz_axis": "at 80° to its shortest bond (to Al)", "isotope": "27Al", "quadrupole_coupling_size_MHz": 9.68, "highest_NQR_line_MHz": 2.9}}}, "ground_state": {"method": "r²SCAN", "program": "dft", "energy_above_hull_meV_per_atom": 69, "magnetic_order": "ferromagnetic", "kind_of_order_is_decided_in_this_method": false}, "notes_on_the_results": {"notes": ["By Löwdin's projections, Al2's p orbital along the axis of Vzz holds 0.97 electrons, and the two across it 0.74 each on average; Al4's p orbital along the axis of Vzz holds 1.00 electrons, and the two across it 0.77 each on average; Al5's p orbital along the axis of Vzz holds 0.98 electrons, and the two across it 0.75 each on average. These counts move charge from anions to cations, so they compare only between sites with like neighbours, and to about 0.03 electron. In our tests such counts followed large changes of a gradient, but not always those of about 10%.", "At Ti1, Ti2, Ti3 and Ta, a coarser mesh of k-points may change the gradient by up to a quarter, or by 0.04 × 10²¹ V/m² where it is small.", "The remaining notes are on the crystal's structure and ground state.", "The magnetic order is undecided, since the lowest states are too close to rank with confidence."]}, "run_times": {"this_property": ["r²SCAN single point with electric field gradients, 2 runs (24 atoms, spin-polarised): 3.7 min (504 k-points) and 9.5 min (216 k-points) on 16 vCPUs (Intel Xeon).", "r²SCAN single point (24 atoms, 312 k-points, spin-polarised): 16 min on 16 vCPUs (Intel Xeon).", "Together these used 7.7 vCPU-hours."]}}